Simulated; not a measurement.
{"formula": "SrCa2IrO5", "space_group": "Immm", "property": "a calculation that gave no result", "of": {"calculation": "a fit to the energies of spin orders", "settings": {"transition": "Néel"}}, "method": {"name": "a fit to the energies of spin orders, for the crystal as relaxed in r²SCAN", "program": "The DFT code for the ground state"}, "notes": ["The remaining notes are on the crystal's structure and ground state.", "The ground state leaves out spin–orbit coupling, which may narrow its gap.", "r²SCAN can choose the wrong magnetic order, or give one to a crystal that really has none."], "caution": "The crystal's structure or ground state is in some doubt; see the notes after the results.", "structure": {"cell": {"a": 3.746, "b": 5.716, "c": 11.318}, "sites": [["Sr", "2a", 0, 0, 0], ["Ca", "4j", 0.5, 0, 0.2855], ["Ir", "2c", 0.5, 0.5, 0], ["O", "2d", 0.5, 0, 0.5], ["O", "8l", 0, 0.2425, 0.3669]], "relaxed_in": "r²SCAN", "starting_structure": "a calculated one from the Alexandria database"}, "ground_state": {"method": "r²SCAN", "program": "dft", "energy_above_hull_meV_per_atom": 52, "magnetic_order": "antiferromagnetic"}, "notes_on_the_results": {"notes": ["The calculation in r²SCAN gave no ordering temperature. The couplings were to be fitted to the energies of collinear orders. 16 runs were made, in cells of up to 36 atoms, of which 9 are left out, for moments that changed their sizes or directions. The k-meshes have 45 to 84 points. That leaves too few to fix the couplings, so there are no values. Spins that turn over or change size with their order don't follow a Heisenberg model.", "The remaining notes are on the crystal's structure and ground state.", "In r²SCAN, a gap as narrow as this crystal's is often half the real one, or less."]}, "run_times": {"this_calculation": ["r²SCAN single point, 21 runs (spin-polarised): from 8 s (18 atoms, 84 k-points) to 33 s (36 atoms, 50 k-points) on 16 vCPUs, summing to 5.3 min.", "r²SCAN single point, 4 runs (18 atoms, 72 k-points, spin-polarised): 13 to 22 s each on 4 vCPUs, summing to 71 s.", "Together these used 90 vCPU-minutes."]}}